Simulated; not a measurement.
{"formula": "ZnBeS2", "space_group": "Pmn2_1", "property": "Pockels effect", "method": {"name": "r²SCAN perturbation theory for χ⁽²⁾, the Raman tensors, the Born charges and the vibrations at Γ, in a clamped cell at 0 K and at low optical frequency", "program": "The DFT code, with our own scripts for combining those by Veithen, Gonze and Ghosez's formula", "known_error": "In our tests on ten bulk crystals with gaps over 1.5 eV in r²SCAN, a main entry was typically 16% from the measured one and 0.6 to 1.3 times it, but three or four times off against films of AlN and GaN, and other entries were rougher."}, "notes": ["r is in Voigt's notation, with x, y and z along a, b and c. Symmetry gives the entries that aren't listed, and all change sign in the inverted crystal.", "Each largest value is over all polarisations of the light and directions of the field. The field's sense, which isn't given, is the one that makes r positive, and its parts' signs follow that.", "A field E changes the refractive index n by −n³rE/2.", "A direction in square brackets is a lattice vector's.", "The remaining notes are on the crystal's structure and ground state.", "The gap in r²SCAN is typically 20 to 30% too narrow, by our tests."], "structure": {"cell": {"a": 3.614, "b": 7.277, "c": 5.126}, "sites": [["Zn", "2a", 0, 0.1368, 0], ["Be", "2a", 0, 0.6152, 0.0033], ["S", "2a", 0, 0.393, 0.2715], ["S", "2a", 0, 0.859, 0.2216]], "relaxed_in": "r²SCAN", "starting_structure": "a calculated one from the Alexandria database"}, "values": {"largest_r_pm_per_V": 0.92, "largest_n3r_pm_per_V": 11.1, "largest_n3r_over_the_permittivity_along_the_field_pm_per_V": 1.4, "of_the_largest_r": {"light_polarised": "along [011]", "field": "along [011]", "electrons_part_pm_per_V": 1.0, "ions_part_pm_per_V": -0.08, "clamped_permittivity_along_the_field": 7.96, "vibrations_that_give_most": [{"frequency_cm-1": 544, "part_pm_per_V": -0.16, "kinetic_energy": "86% on Be and 14% on S"}, {"frequency_cm-1": 339, "part_pm_per_V": -0.14, "kinetic_energy": "84% on S and 13% on Zn"}, {"frequency_cm-1": 279, "part_pm_per_V": 0.11, "kinetic_energy": "81% on S and 12% on Be"}]}, "r_pm_per_V": {"r42": -0.81, "r23": -0.76, "r51": 0.63, "r13": 0.63, "r33": -0.04}, "electrons_parts_pm_per_V": {"r42": -0.87, "r23": -0.85, "r51": 0.78, "r13": 0.79, "r33": 0.01}, "ions_parts_pm_per_V": {"r42": 0.06, "r23": 0.1, "r51": -0.15, "r13": -0.16, "r33": -0.05}, "refractive_indices_for_light_polarised": {"along a": 2.269, "along b": 2.304, "along c": 2.279}}, "ground_state": {"method": "r²SCAN", "program": "dft", "energy_above_hull_meV_per_atom": 25, "magnetic_order": "none"}, "notes_on_the_results": {"notes": ["The electrons' response keeps r²SCAN's own gap, which is about 3.3 eV on its k-mesh, though a mesh can miss the band edges. The cell is clamped, as above its acoustic resonances, so the part that a piezoelectric strain adds is left out.", "The product n³r is largest for about the same light and field as r.", "The ratio of n³r to the clamped permittivity along the field is largest for about the same light and field as r."]}, "run_times": {"this_property": ["r²SCAN DFPT Raman tensors and χ⁽²⁾ with their ground state (8 atoms, 45 k-points, 350-point k-mesh for the density and further k-points of its own for the field's response): 92 s on 16 vCPUs (Intel Xeon).", "r²SCAN DFPT Γ-point phonons, permittivity and Born charges with their ground state (8 atoms, 80 k-points, further k-points of its own for the field's response): 34 s on 16 vCPUs (Intel Xeon).", "Together these used 34 vCPU-minutes."]}}